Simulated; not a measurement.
{"property": "binding energies and charge levels of a defect pair", "host": "wurtzite AlN", "formula": "AlN", "space_group": "P6_3mc", "defect": "Si on a site of Al next to Zn on a site of Al", "symbol": "Si_Al–Zn_Al", "method": "The defects' values and the gaps are calculated by DFT, and not measured. The main ones are the hybrid HSE06's, with PBE0's and r²SCAN's beside them where those were obtained. The program is the DFT code, a plane-wave PAW code, at 420 eV, with one mean-value k-point in each supercell. In every functional the cell is held at r²SCAN's lattice, and the host's sites and the distances between them are r²SCAN's. At each charge r²SCAN relaxed many starts in the small cell (sites, bonds made or broken, spins and random moves), and the best of those in the main cell. HSE06 then relaxed the best few at the charges that might be stable, with further starts where a carrier might settle on one atom. PBE0, whose gap is wider, relaxed HSE06's lowest states again. Charged cells have Kumagai and Oba's correction (Phys. Rev. B 89, 195205), by our own code, with the static permittivity. Band edges are the perfect crystal's in the same functional, a hybrid's from a coarse mesh plus r²SCAN's change to a fine one, and they aren't shifted to the measured gap. As a check of the size, r²SCAN's lowest structures were relaxed again in the large cell. There is no spin–orbit coupling, dispersion term or vibrational energy. Each run's spin is collinear and fixed. Open shells with no net spin were tried only on dangling bonds in a covalent crystal, or where some moments had turned over by themselves. Holes on separate anions were mostly tried only with parallel spins, so their net spin is undecided.", "known_error": "Against 60 measured levels of pairs, most of them in Si and none a deep one in an oxide, this method's HSE06 missed by 0.09 eV on average and by at most 0.42, so close levels or spins may be in the wrong order, and 14 of the 60 came out metastable or at or beyond a band's edge. Against 18 measured binding energies HSE06 missed by 0.21 eV on average and by at most 0.74, nearly always binding too strongly. Other functionals' values weren't checked against measurements. Levels in wide-gap oxides and nitrides are probably less sure, since they move with the share of exact exchange. The large cell moved about 95% of r²SCAN's levels and bindings by 0.09 eV or less, though it tends to move a layered host's further. Searching 61 defects again, with three times the random moves, found a lower state in HSE06 for 5 of them, by 0.2 to 0.5 eV, and at 7 of 183 stable charges.", "definitions": "The two parts are nearest neighbours of their kinds of site, and an interstitial lies beside its partner or on an atom beside it. A binding energy is the separate parts' energy less the pair's, so it's positive where they attract. At a fixed charge the parts share it in the cheapest way that their counted states allow, which may leave a hole (h⁺) or an electron (e⁻) to the crystal. At a given Fermi level each has its own stable charge, and electrons come and go at that level. A neutral defect is the lowest of its neutral state and its charged ones with their carriers given to the crystal, at the band's edge or self-trapped. Each charge has the lowest sites, shape and spin that were found for it, so a level may join states on unlike sites. Levels are thermodynamic. Stable charges, structures and unlabelled values are HSE06's. A level at or just beyond an edge is of a localised state, and may lie inside the real gap, above all where HSE06's is too narrow. Another functional's values are for the same charges, from its own valence band, and may lie outside its own gap. They're left out where no such state was obtained in it, or its lowest isn't counted. A state isn't counted if a carrier has over 30% of its weight spread on the far half of the atoms, so shallow, hydrogen-like levels are missing, and such a donor or acceptor shows as charged across the gap. Nor is one in which the host breaks down at an extreme charge, by joining its anions with more holes than the parts bring or by further atoms leaving their sites, though most that have a milder charge's shape do count, as do most pairs with v_O at +2. Such states weren't searched in full. A state's energy is its cell's less the perfect cell's, with its electrons exchanged at the valence band's top and no reservoir for its atoms. Its nearest atoms are in Å from its middle. An atom's moment is the spin in its share of the cell, which can be a neighbour's dangling bond's. A small v is a vacancy.", "notes_with_values_in_HSE06_unless_they_name_another_method": [], "band_gap_eV": {"HSE06": 5.6, "PBE0": 6.32, "r2SCAN": 4.88}, "binding_energies": {"at_fixed_charge": [{"reaction": "Si_Al(+1) + Zn_Al(0) → Si_Al–Zn_Al(+1)", "binding_eV": {"HSE06": 0.18, "PBE0": 0.17, "r2SCAN": 0.19, "r2SCAN_in_the_large_cell": 0.19}}, {"reaction": "Si_Al(+1) + Zn_Al(-1) → Si_Al–Zn_Al(0)", "binding_eV": {"HSE06": 0.65, "PBE0": 0.65, "r2SCAN": 0.65, "r2SCAN_in_the_large_cell": 0.64}}], "by_fermi_level_in_HSE06": [{"fermi_level": "the valence band's top", "reaction": "Si_Al(+1) + Zn_Al(+1) + e⁻ → Si_Al–Zn_Al(+1)", "binding_eV": {"HSE06": 0.05}}, {"fermi_level": "mid-gap", "reaction": "Si_Al(+1) + Zn_Al(-1) → Si_Al–Zn_Al(0)", "binding_eV": {"HSE06": 0.65}}, {"fermi_level": "the conduction band's bottom", "reaction": "Si_Al(-1) + Zn_Al(-1) → Si_Al–Zn_Al(0) + 2 e⁻", "binding_eV": {"HSE06": 0.53}}], "between_neutral_defects_in_HSE06": {"binding_eV": {"HSE06": 5.35}, "with_their_carriers_in_the_crystal": ["Si_Al(+1)"]}, "further_apart_in_r2SCAN": {"charge": 0, "about": "Some pairings beyond nearest neighbours, on the nearest pair's kinds of site, each relaxed once at its spin, with no search. A negative energy means that it's bound more strongly.", "pairings": [{"sites_apart_Å": 4.37, "energy_above_the_nearest_pair_eV": {"r2SCAN": 0.24}}, {"sites_apart_Å": 4.37, "energy_above_the_nearest_pair_eV": {"r2SCAN": 0.25}}, {"sites_apart_Å": 4.37, "energy_above_the_nearest_pair_eV": {"r2SCAN": 0.26}}]}}, "stable_charges_in_HSE06": [1, 0], "charge_transition_levels": [{"transition": "(+1/0)", "above_valence_band_eV": {"HSE06": 0.42, "PBE0": 0.79, "r2SCAN": 0.08, "r2SCAN_in_the_large_cell": 0.11}, "below_conduction_band_in_HSE06_eV": 5.17}], "levels_at_or_just_beyond_an_edge_in_HSE06": [{"transition": "(0/-2)", "above_valence_band_eV": {"HSE06": 5.95, "r2SCAN": 5.36}, "below_conduction_band_in_HSE06_eV": -0.35}], "parts_alone": {"Si_Al": {"stable_charges_in_HSE06": [1, -1], "charge_transition_levels": [{"transition": "(+1/-1)", "above_valence_band_eV": {"HSE06": 5.54, "PBE0": 5.92, "r2SCAN": 4.95, "r2SCAN_in_the_large_cell": 4.95}, "below_conduction_band_in_HSE06_eV": 0.06}], "levels_of_metastable_charges_between": [{"transition": "(0/-1)", "above_valence_band_eV": {"HSE06": 5.4, "PBE0": 5.77, "r2SCAN": 4.88, "r2SCAN_in_the_large_cell": 4.88}, "below_conduction_band_in_HSE06_eV": 0.2}]}, "Zn_Al": {"stable_charges_in_HSE06": [1, 0, -1], "charge_transition_levels": [{"transition": "(+1/0)", "above_valence_band_eV": {"HSE06": 0.13, "PBE0": 0.48, "r2SCAN": -0.14, "r2SCAN_in_the_large_cell": -0.15}, "below_conduction_band_in_HSE06_eV": 5.47}, {"transition": "(0/-1)", "above_valence_band_eV": {"HSE06": 0.9, "PBE0": 1.27, "r2SCAN": 0.55, "r2SCAN_in_the_large_cell": 0.56}, "below_conduction_band_in_HSE06_eV": 4.7}]}}, "states": [{"method": "HSE06", "charge": 2, "stable_for_fermi_levels_eV": null, "net_spin_μB": 2, "structure": "One Si lies on a 4-fold site of Al, with 4 N at 1.75 to 1.78 Å. One Zn lies on a 4-fold site of Al, with 4 N at 1.95 to 2.12 Å. Those two atoms are 3.10 Å apart. Its largest moments, in μB, are 0.55 on N, 0.54 on N, 0.33 on N and 0.11 on Zn.", "energy_eV": {"HSE06": -2876.376}, "of_which_Kumagai_Oba_correction_eV": 0.85}, {"method": "HSE06", "charge": 1, "stable_for_fermi_levels_eV": [0.0, 0.42], "net_spin_μB": 1, "structure": "One Si lies on a 4-fold site of Al, with 4 N at 1.74 to 1.79 Å. One Zn lies on a 4-fold site of Al, with 4 N at 1.95 to 2.22 Å. Those two atoms are 3.13 Å apart. Its largest moments, in μB, are 0.62 on N.", "energy_eV": {"HSE06": -2876.731}, "of_which_Kumagai_Oba_correction_eV": 0.235, "nearest_atoms": ["Si 0.78 1.36 0.07", "Zn -0.78 -1.36 -0.07", "N -0.69 0.61 -0.51", "N 0.79 3.04 -0.49", "N 2.23 0.50 -0.49", "N 0.78 1.34 1.85", "N -2.42 -2.30 -0.53", "N 0.87 -2.31 -0.53", "N -0.78 -1.36 2.15"], "next_state_found": {"method": "HSE06", "higher_by_eV": {"HSE06": 0.06}, "net_spin_μB": 1, "structure": "One Si lies on a 4-fold site of Al, with 4 N at 1.75 to 1.79 Å. One Zn lies on a 4-fold site of Al, with 4 N at 1.95 to 2.20 Å. Those two atoms are 2.99 Å apart. Its largest moments, in μB, are 0.61 on N."}}, {"method": "HSE06", "charge": 0, "stable_for_fermi_levels_eV": [0.42, 5.6], "net_spin_μB": 0, "structure": "One Si lies on a 4-fold site of Al, with 4 N at 1.73 to 1.79 Å. One Zn lies on a 4-fold site of Al, with 4 N at 2.00 to 2.08 Å. Those two atoms are 3.13 Å apart.", "energy_eV": {"HSE06": -2876.307}, "of_which_Kumagai_Oba_correction_eV": 0, "nearest_atoms": ["Si 0.77 1.36 -0.01", "Zn -0.77 -1.36 0.01", "N -0.68 0.63 -0.61", "N 2.23 0.51 -0.57", "N 0.80 3.06 -0.57", "N 0.78 1.35 1.77", "N 0.87 -2.30 -0.64", "N -2.42 -2.29 -0.64", "N -0.77 -1.34 2.03"]}, {"method": "HSE06", "charge": -1, "stable_for_fermi_levels_eV": null, "net_spin_μB": 1, "structure": "One Si lies on a 4-fold site of Al, with 4 N at 1.74 to 1.78 Å. One Zn lies on a 4-fold site of Al, with 4 N at 2.00 to 2.07 Å. Those two atoms are 3.10 Å apart. No atom near it has a moment of 0.1 μB.", "energy_eV": {"HSE06": -2870.235}, "of_which_Kumagai_Oba_correction_eV": 0.129}, {"method": "HSE06", "charge": -2, "stable_for_fermi_levels_eV": null, "net_spin_μB": 0, "structure": "One Si lies 0.69 Å from a 4-fold site of Al, with 3 N at 1.76 to 1.81 Å and 2 Al at 2.42 to 2.44 Å. One Zn lies on a 4-fold site of Al, with 4 N at 2.01 to 2.07 Å. Those two atoms are 2.82 Å apart.", "energy_eV": {"HSE06": -2864.407}, "of_which_Kumagai_Oba_correction_eV": 0.71}], "search": {"charges_tried": [-2, -1, 0, 1, 2, 3, 4], "r2SCAN_relaxations_in_the_small_cell": 359, "r2SCAN_relaxations_in_the_main_cell": 29, "HSE06_relaxations": 17}, "host_crystal": {"lattice": "relaxed in r²SCAN", "primitive_cell_Å": ["3.1066 0.0000 0.0000", "-1.5533 2.6904 0.0000", "0.0000 0.0000 4.9785"], "atoms_Å": ["Al 0.0000 1.7936 0.0010", "Al 1.5533 0.8968 2.4902", "N 0.0000 1.7936 1.9008", "N 1.5533 0.8968 4.3900"], "static_permittivity_in_r2SCAN_xx_yy_zz": [7.7, 7.7, 9.1], "supercells": {"small": {"atoms": 72, "nearest_image_Å": 9.6}, "main": {"atoms": 160, "nearest_image_Å": 12.4, "matrix": [[-4, 0, 0], [1, -2, 2], [2, 5, 0]], "k_point": [0.188, 0.145, 0.25]}, "large": {"atoms": 320, "nearest_image_Å": 15.9}}}, "run_times": ["search of many r²SCAN relaxations, four at a time, in the small cell, 11 runs (72 atoms): 268 to 824 s each on 16 vCPUs (AMD EPYC).", "r²SCAN relaxation, in the main cell, 33 runs: 26 to 218 s each on 8 vCPUs (AMD EPYC, Intel Xeon).", "HSE06 band edges, in the primitive cell (4 atoms): 8 s on 32 vCPUs (AMD EPYC).", "r²SCAN band edges, in the primitive cell, 2 runs (4 atoms): 6 to 10 s each on 32 vCPUs (AMD EPYC).", "HSE06 relaxation, in the main cell, 18 runs: 5 to 13 s each on one H100.", "r²SCAN relaxation, in the large cell: 29 s on 32 vCPUs (AMD EPYC).", "r²SCAN relaxation, in the large cell, 2 runs: 5 to 6 s each on one H100.", "PBE0 relaxation, in the main cell, 3 runs: 4 to 9 s each on one H100.", "PBE0 band edges, in the primitive cell (4 atoms): 9 s on 32 vCPUs (AMD EPYC)."]}